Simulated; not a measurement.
{"formula": "Y3Pt4In2", "space_group": "C2/m", "property": "electric field gradients and quadrupole couplings", "method": {"name": "r²SCAN", "program": "dft", "known_error": "These runs use's own PAW data, which differ from the ground state's."}, "notes": ["The gradients are for atoms at rest. Vzz is the tensor's principal value of largest size. A coupling is the size of eQVzz/h, for the isotope's tabulated quadrupole moment Q (Stone, IAEA, INDC(NDS)-0833, 2021). A site's number counts its element's sites in the structure's order.", "Spin–orbit coupling is left out, which can move the gradients at and beside Pt and In. In our tests it moved some heavy elements' by next to nothing, and Bi's in Bi₂Se₃ by over half."], "caution": "Some of these results are doubtful; see the notes after them.", "structure": {"cell": {"a": 9.839, "b": 4.404, "c": 9.02, "beta": 93.24}, "sites": [["Y", "2a", 0, 0, 0], ["Y", "4i", 0.3734, 0, 0.6115], ["Pt", "4i", 0.0836, 0, 0.6233], ["Pt", "4i", 0.2977, 0, 0.9102], ["In", "4i", 0.3271, 0, 0.2146]], "relaxed_in": "r²SCAN", "starting_structure": "a guess, made by putting other elements into a known structure and scaling its cell"}, "values": {"sites": {"Y1": {"Vzz_1e21_V_per_m2": 8.98, "asymmetry": 0.48}, "Y2": {"Vzz_1e21_V_per_m2": -3.75, "asymmetry": 0.26}, "Pt1": {"Vzz_1e21_V_per_m2": 35.2, "asymmetry": 0.42, "Vzz_axis": "at 81° to its shortest bond (to Pt)"}, "Pt2": {"Vzz_1e21_V_per_m2": 11.0, "asymmetry": 0.52, "Vzz_axis": "at 77° to its shortest bond (to In)"}, "In": {"Vzz_1e21_V_per_m2": 19.0, "asymmetry": 0.08, "isotope": "115In", "quadrupole_coupling_size_MHz": 354, "highest_NQR_line_MHz": 58.9}}}, "ground_state": {"method": "r²SCAN", "program": "dft", "energy_above_hull_meV_per_atom": 90, "magnetic_order": "none"}, "notes_on_the_results": {"notes": ["By Löwdin's projections in the DFT code, Pt1's d orbitals hold 9.07 electrons, and dxy + dx²−y² − (dxz + dyz)/2 − dz² is −0.03, with z along the axis of Vzz; Pt2's d orbitals hold 9.07 electrons, and dxy + dx²−y² − (dxz + dyz)/2 − dz² is −0.06, with z along the axis of Vzz. These counts move charge from anions to cations, so they compare only between sites with like neighbours, and to about 0.03 electron. A positive imbalance makes Vzz more positive, but uneven p orbitals, which aren't counted, often outweigh it.", "The gradient at Pt1 and Pt2 is what is left of large parts that cancel.", "At Y1, Y2 and In, a coarser mesh of k-points may change the gradient by up to a quarter, or by 0.04 × 10²¹ V/m² where it is small.", "We haven't compared a gradient at Pt1 and Pt2 with measurement, so the known error doesn't cover it.", "The remaining notes are on the crystal's structure and ground state.", "The crystal's relaxation moved far from the starting structure."]}, "run_times": {"this_property": ["r²SCAN single point with electric field gradients (9 atoms, 2,400 k-points): 98 s on 16 vCPUs (Intel Xeon).", "r²SCAN single point with electric field gradients on a coarser k-mesh as a check (9 atoms, 1,024 k-points): 76 s on 4 vCPUs (Intel Xeon).", "r²SCAN single point (9 atoms, 450 k-points): 15 s on 16 vCPUs (AMD EPYC).", "Together these used 35 vCPU-minutes."]}}